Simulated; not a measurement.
{"formula": "Lu6IrO12", "space_group": "R-3", "property": "band gap", "method": {"name": "HSE06, without phonons or spin–orbit coupling", "program": "dft", "known_error": "In our one test on a magnet of a 4d or 5d metal HSE06's gap was about 2 eV wider than the measured one, and in 44 magnetic insulators of 3d metals it missed by 0.7 eV on average."}, "notes": ["Whether the gap is direct is judged in the zone of the magnetic cell, which is twice as large as the crystal's primitive cell and folds its bands.", "Spin–orbit coupling, which is left out, may change this gap.", "The remaining notes are on the crystal's structure and ground state.", "The magnetic orders were compared without spin–orbit coupling, which is strong on Ir, and can change which is lowest.", "r²SCAN can choose the wrong magnetic order, or give one to a crystal that really has none."], "caution": "The crystal's structure or ground state is in some doubt; see the notes after the results.", "values": {"band_gap_eV": 1.97, "gap_type": "indirect, but nearly direct", "least_direct_gap_eV": 2.0, "band_gap_with_spin_orbit_eV": null}, "structure": {"cell": {"a": 9.59, "c": 9.107}, "sites": [["Lu", "18f", 0.0408, 0.2541, 0.6431], ["Ir", "3a", 0, 0, 0], ["O", "18f", 0.0311, 0.2217, 0.399], ["O", "18f", 0.0381, 0.1879, 0.8871]], "relaxed_in": "r²SCAN", "starting_structure": "a guess, made by putting other elements into another crystal's structure, and relaxing or resizing it with learned potentials"}, "ground_state": {"method": "r²SCAN", "program": "dft", "energy_above_hull_meV_per_atom": 0, "band_gap_eV": 0.87, "band_gap_with_spin_orbit_eV": 0.69, "magnetic_order": "antiferromagnetic"}, "notes_on_the_results": {"notes": ["HSE06 with spin–orbit coupling isn't set up here for magnets. The change that the coupling makes in r²SCAN would leave a gap of 1.79 eV, but what it does to this partly filled shell there needn't hold in HSE06.", "The remaining notes are on the crystal's structure and ground state.", "The ground state's band edges weren't searched for again with spin–orbit coupling, so its gap with that may be too wide."]}, "run_times": {"this_property": ["HSE06 single point with band energies (38 atoms, 18 k-points, bands at 8 k-points, spin-polarised): 2.4 min on 32 vCPUs (AMD EPYC)."]}}